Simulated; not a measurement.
{"formula": "Ti3VIn2N2", "space_group": "P3m1", "property": "magnetic moments under pressure", "method": {"name": "r²SCAN, from cells of slightly less and more volume with the shape and atoms relaxed, at 0 K", "program": "dft", "known_error": "In our tests of r²SCAN on three strongly magnetic metals, the net moment's fall with pressure was within 12% of the measured one in two of them, but three times too small in YFe₂, and in 29 crystals whose d ln m/d ln V was 1 or more, another meta-GGA found no magnetic order in half, and typically differed by a factor of two in the rest."}, "notes": ["The remaining notes are on the crystal's structure and ground state.", "r²SCAN can give a metal moments that are too large, or that the real one lacks, and can choose the wrong order."], "caution": "The crystal's structure or ground state is in some doubt; see the notes after the results.", "values": {"log_moment_slope_with_log_volume": 3.02, "hydrostatic_bulk_modulus_GPa": 150}, "structure": {"cell": {"a": 3.052, "c": 13.914}, "sites": [["Ti", "1a", 0, 0, 0], ["Ti", "1a", 0, 0, 0.3444], ["Ti", "1b", "1/3", "2/3", 0.5071], ["V", "1b", "1/3", "2/3", 0.8455], ["In", "1a", 0, 0, 0.6792], ["In", "1b", "1/3", "2/3", 0.1725], ["N", "1c", "2/3", "1/3", 0.4255], ["N", "1c", "2/3", "1/3", 0.922]], "relaxed_in": "r²SCAN", "starting_structure": "a calculated one from the Open Quantum Materials Database"}, "ground_state": {"method": "r²SCAN", "program": "dft", "energy_above_hull_meV_per_atom": 38, "magnetic_order": "antiferromagnetic"}, "notes_on_the_results": {"notes": ["With 2% less and more volume (steps of 0.02 in ln V), and the shape and atoms relaxed, in the same magnetic order, the pressure changes by +3.15 and −2.84 GPa, which is a bulk modulus of 150 GPa. Each 1% of volume changes a by 0.34% and c by 0.33%.", "The integral of the spin density's size, which is 0.22 μB per atom, changes by −6.06% when squeezed and by +6.04% when stretched, so d ln m/d ln V is 3.02.", "The remaining notes are on the crystal's structure and ground state.", "A non-collinear magnetic order, of which none was calculated, is likely to be lower.", "Against the structure on which the magnetic orders were first compared, the lowest one's relaxation strains the crystal by up to 1.1%."]}, "run_times": {"this_property": ["r²SCAN relaxation in a fixed cell, 9 runs (16 atoms, 384 k-points, spin-polarised): from 46 s (3 steps) to 3.2 min (5 steps) on 16 vCPUs, summing to 15 min."]}}